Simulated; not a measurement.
{"formula": "Y5SnTe4", "space_group": "I4/m", "property": "Mössbauer parameters", "of": {"nucleus": "119Sn"}, "method": {"name": "r²SCAN+rVV10", "program": "dft", "known_error": "In our tests its isomer shifts missed 27 measured ones by 0.12 mm/s on average, and its splittings were typically a quarter off, and too large for tin(II)."}, "notes": ["The parameters are for atoms at rest. Velocities are for the γ ray of 23.87 keV. The splitting has the sign of eQVzz, for the excited level's tabulated quadrupole moment Q of −132 mb (Stone, IAEA, INDC(NDS)-0833, 2021).", "The isomer shift is against CaSnO₃ or SnO₂, from the density at the nucleus by a straight line that is fitted to the measured shifts of 27 sites. How well it ranks similar crystals hasn't been tested.", "Spin–orbit coupling is left out, which can move the gradients at and beside Sn and Te. In our tests it moved some heavy elements' by next to nothing, and Bi's in Bi₂Se₃ by over half."], "values": {"sites": {"Sn": {"isomer_shift_mm_per_s": 1.82, "quadrupole_splitting_mm_per_s": -0.36, "Vzz_1e21_V_per_m2": 4.38, "asymmetry": 0, "Vzz_axis": "along c (towards a neighbouring Y)"}}}, "structure": {"cell": {"a": 9.751, "c": 6.15}, "sites": [["Y", "2a", 0, 0, 0], ["Y", "8h", 0.2098, 0.4009, 0], ["Sn", "2b", 0, 0, 0.5], ["Te", "8h", 0.0967, 0.697, 0]], "relaxed_in": "r²SCAN+rVV10", "starting_structure": "a calculated one from the Alexandria database"}, "ground_state": {"method": "r²SCAN+rVV10", "program": "dft", "energy_above_hull_meV_per_atom": 4, "magnetic_order": "none"}, "notes_on_the_results": {"notes": ["By Löwdin's projections, Sn's valence shell holds 1.36 s and 3.44 p electrons, of which the p orbital along the axis of Vzz holds 1.12 electrons, and the two across it 1.16 each on average. These counts move charge from anions to cations, so they compare only between sites with like neighbours, and to about 0.03 electron. In our tests an imbalance of under 0.2 electron followed the gradient poorly. In a few test crystals an s electron was worth about +3.6 mm/s of shift, and a p electron −0.4."]}, "run_times": {"this_property": ["r²SCAN+rVV10 single point with electric field gradients, 2 runs (10 atoms): 18 s (768 k-points) and 27 s (1,296 k-points) on 16 vCPUs.", "r²SCAN+rVV10 single point (10 atoms, 320 k-points): 14 s on 16 vCPUs (AMD EPYC).", "Together these used 16 vCPU-minutes."]}}